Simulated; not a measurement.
{"formula": "Na2AgCuF6", "space_group": "P2_1/c", "property": "refractive index and optical absorption", "method": {"name": "r²SCAN by independent particles, moved to HSE06's gap, without excitons, local fields, phonons or spin–orbit coupling", "program": "dft", "known_error": "We have no test on magnets, and in our tests on 54 other crystals with direct gaps over 1.2 eV, it missed the refractive index measured below the gap by 3% on average."}, "notes": ["HSE06 can hold up moments and open a false gap in a compound of more than divalent copper that is really a metal.", "The onsets share the error of HSE06's gap. In our tests on 44 magnetic insulators of 3d metals, HSE06 missed the measured gap, mostly an edge of absorption, by 0.7 eV on average, and was usually too wide.", "The remaining notes are on the crystal's structure and ground state.", "r²SCAN can choose the wrong magnetic order, or give one to a crystal that really has none."], "caution": "Some of these results are doubtful; see the notes after them.", "values": {"refractive_index_at_long_wavelengths": 2.46, "electronic_permittivity": 6.03, "refractive_index_at_589_nm": 0.6, "refractive_index_at_589_nm_by_polarisation": {"along b": 0.37, "at 15° from a": 0.57, "at 19° from c": 0.93}, "birefringence_at_long_wavelengths": 0.537, "birefringence_at_589_nm": 0.557, "abbe_number": null, "onset_of_direct_absorption_at_1_per_μm_eV": 1.36, "onset_above_band_gap_eV": 0.07, "onset_of_direct_absorption_at_10_per_μm_eV": 1.37, "direct_absorption_at_589_nm_per_μm": 51, "efficiency_of_an_ideal_solar_cell_0.5_μm_thick_by_direct_absorption_percent": 31.1}, "structure": {"cell": {"a": 5.468, "b": 5.8, "c": 9.55, "beta": 123.83}, "sites": [["Na", "4e", 0.2191, 0.056, 0.7365], ["Ag", "2a", 0, 0, 0], ["Cu", "2d", 0.5, 0, 0.5], ["F", "4e", 0.1642, 0.1751, 0.4554], ["F", "4e", 0.2507, 0.7317, 0.4129], ["F", "4e", 0.4049, 0.0764, 0.2801]], "relaxed_in": "r²SCAN", "starting_structure": "a calculated one from the Alexandria database"}, "ground_state": {"method": "r²SCAN", "program": "dft", "energy_above_hull_meV_per_atom": 0, "magnetic_order": "antiferromagnetic"}, "notes_on_the_results": {"notes": ["Every transition is moved up by 0.78 eV, which makes the least direct gap 1.36 eV, as in HSE06. The band gap in HSE06 is 1.28 eV, and without phonons nothing is absorbed between the two.", "The transition across r²SCAN's least direct gap is weak: its Kane energy 2|p|²/m is 0.15 eV, as a mean over polarisations. Several states lie at each end, and the Kane energy is summed over those at one end. No transition at that point up to 3.0 eV higher has a mean Kane energy of 1 eV. But absorption is strong just above that gap, so the transition across the least direct gap doesn't describe the edge.", "The polarisations' onsets lie close together: their spread, from where one reaches 1 per μm to where all do, is 0.02 eV.", "Up to 8 eV, the mean ε₂, smoothed by 0.1 eV, has peaks of 16 at 1.6 eV, 1.0 at 2.8 eV, 1.3 at 4.6 eV and 1.5 at 6.1 eV.", "Light of 589 nm lies above the direct gap, so the index there is the real part of a complex one, which we haven't tested and which can change fast with the wavelength. The mean index doesn't rise from 656 nm to 486, where it is 1.73 and 0.39, so it has no Abbe number.", "Sunlight (AM1.5G) offers 36.2 mA/cm² above the band gap of 1.28 eV, of which a film 500 nm thick on a mirror, with no reflection at its front, absorbs 34.3 by direct transitions. With only the radiative loss of a perfect absorber with that gap, a film's efficiency would be 31.1%. That is as uncertain as the absorption near the edge.", "The shift exceeds the gap that it corrects, so the strength of the absorption near the edge is uncertain. Where that absorption is strong, the index is uncertain too, even at long wavelengths. In a magnet one shift for all transitions is crude, and those within an ion's own shell, which colour many such crystals, are missing.", "The remaining notes are on the crystal's structure and ground state.", "Without a U, the gap in r²SCAN of a compound with moments on an open d shell can be several times too narrow."]}, "run_times": {"this_property": ["HSE06 single point with band energies (40 atoms, 18 k-points, bands at 11 k-points, spin-polarised): 3.8 min on 32 vCPUs (Intel Xeon).", "r²SCAN single point with independent-particle optics (40 atoms, 80 k-points, 308 bands, k·p interpolation between the k-points, spin-polarised): 6.6 min on 16 vCPUs (Intel Xeon).", "r²SCAN single point with independent-particle optics (40 atoms, 80 k-points, 1 k-point for the optics, 50 empty bands, spin-polarised): 2.8 min on 16 vCPUs (Intel Xeon).", "Together these used 4.5 vCPU-hours."]}}